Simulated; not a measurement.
{"film": "amorphous In–Ga–Zn oxide (In:Ga:Zn = 2:2:1)", "defect": "one added H", "series": "Added H atoms in amorphous In–Ga–Zn oxide (In:Ga:Zn = 2:2:1), from site to site", "method": "Plane-wave PAW DFT in our DFT code, at the one k-point (¼, ¼, ¼) and at the film's own fixed lattice. r²SCAN found the structures, with the middle of a smooth cutoff at 330 eV in the searches and then at 540 eV. HSE06, DD-PBE0 and HISS are single points at those structures, at 510 eV. DD-PBE0 has 1/ε∞ = 0.278 of exact exchange, by the film's calculated ε∞, and HISS is a double range-separated hybrid. An even number of electrons was relaxed without spin, and then tested for a lower magnetic state in r²SCAN, but in the hybrids only at saddles with a narrow gap. \"HSE06, relaxed\" is no single point, but has each structure converged again in HSE06. At each charge DFT relaxed starting structures about the site, and for a full shell that stayed there a learned potential proposed more. The lowest form at the site was taken, which needn't be the lowest in the cell. Where hops were searched, it then settled, step by step, into any lower minimum that it reaches with its electrons kept, either over less than 0.2 eV or, if that minimum is no hop away, by a way no higher than its lowest hop. Values are for the settled form unless they say otherwise. H was searched throughout one sphere, of radius 3.5 Å about an O, so its forms lie at different places. At +1 it's a hydroxyl. At −1 it was searched as H⁻ on metal, and separately as a hydroxyl beside two electrons that metals trap within 4.2 Å of the H, and a level takes the lower of those in each method unless it says otherwise. That second search mostly began by drawing two metals together as the O between them made way. It had no learned potential, hops or settling, so how fast its form arises is unknown, and charge 0 wasn't started from it. A formation energy has the Fermi level at the conduction edge, counts O from ½O₂ and H from ½H₂ at rest, and has Kumagai and Oba's correction for a charge's images. A level (q/q′) is the Fermi level at which those charges tie. Levels are counted from the same method's conduction edge in the perfect cell, with its atoms at rest, so a negative one is in the gap and a positive one in the band. That edge is at Γ, from a 2×2×2 mesh. Electrons that spread over more than a quarter of the atoms are the band's, and give no value. Atoms' shares and charges, lengths and harmonic wavenumbers are r²SCAN's. A free energy adds the ideal gas and three modes for each atom that comes or goes, and no other change in the film's vibrations or edges. To see whether the glass itself had relaxed, each full shell's form was undone, with any missing O put back in the best of up to 25 holes. A form one hop away wasn't, and may include such a gain. It's the end of one of the lowest few hops, and others may end lower. In, Ga and Zn count as bonded to O within 2.65, 2.35 and 2.5 Å, and to H within 2.45, 2.2 and 2.25. A bond to O is broken or made if it passes that by 0.15 Å on both sides. Coordinates are in Å from the O, the vacant site, the H or the middle of two H.", "film's_making": "The film is modelled by 8 cubic, periodic and stoichiometric cells of 168 atoms, with no surface and no hydrogen of their own. A learned potential cooled each from a melt, at 10 K/ps from 1,900 to 700 K, at no pressure. r²SCAN relaxed the cells to zero pressure, though a cube keeps a shear stress of about 1 GPa, and aged them: it put a vacancy (neutral, and +2) or a proton at each O, or a hydride beside each metal atom, relaxed, undid that and relaxed again, and kept any form that was over 0.04 eV lower with no O–O or metal–metal bond. A wider search can still find lower ones. A sputtered or ALD film isn't made so, and its structure may differ.", "known_errors": "At 34 sites r²SCAN's search was repeated with twice the effort and another seed. Of their 60 forms, 49 kept their energy within 0.05 eV. Seven came out lower, by up to 0.4 eV (about 30% of r²SCAN's gap), and four higher, by up to 0.75. Forms in five compositions were relaxed again in cells eight times as large, in r²SCAN at the lower cutoff and with no new search. Some bare vacancies then gave their electrons to the band, and fell by 0.4 to 1.5 eV (30% of r²SCAN's gap or more), so the small cell can hold forms that a film wouldn't. They were all three neutral ones whose filled level lay within 0.3 eV of the conduction edge, three of 13 from there to 0.7, and seven of nine at +1 within 0.6, but none of 13 deeper forms. With electrons kept at the defect, 39 levels moved by 0.05 eV (root mean square; 4% of that gap), and 81 formation energies by 0.06, but 20 others, in which more than five atoms move over 0.5 Å, by 0.18 (15%). At the same structures, 16 r²SCAN levels differed in VASP by 0.04 eV, and 40 formation energies by 0.07 (root mean squares; 3 and 5% of the gap). From each method's conduction edge, 29 levels lay on average 0.57 eV higher in r²SCAN than in the RPA with G₀W₀'s edge, and 0.40 higher in HSE06 (19 and 14% of G₀W₀'s gap). DD-PBE0's and HISS's differed from the RPA's by 2 and 5% of it (root mean squares), though their gaps are 17% wider. Those tests were made before the hydroxyl was searched at −1. With about twice the starts its energy stayed within 0.05 eV at 17 of 24 sites, fell at six, by up to 0.3 eV (about 25% of r²SCAN's gap), and rose at one, by 0.4. A site then also starts from the whole cell's other minima, which lowered about one in eight, by a median of 0.3 eV and up to 1.2. Others may be missed by as much. In cells eight times as large, 20 forms with two electrons trapped beside one H were relaxed again too. Five of the nine whose filled level lay over r²SCAN's conduction edge or within 0.3 eV of it gave them to the band, but none of 11 deeper ones. With their electrons kept, their levels moved by 0.05 eV (root mean square; 3% of r²SCAN's gap). With the hydroxyl, 13 r²SCAN levels differed in VASP by 0.02 eV (2% of the gap), and 11 lay on average 0.57 eV over the RPA's, HSE06's 0.36 over, DD-PBE0's 0.04 under and HISS's 0.06 over (19, 12, 1 and 2% of G₀W₀'s gap). The correction for images puts its whole charge at the H, which by a model of two point charges lowers its level by about 0.02 eV.", "lab_check": "We found no measured thermodynamic level or formation energy of this defect in an amorphous film, so those and their trends with composition are unchecked. r²SCAN and HSE06 make H a shallow donor in crystalline ZnO, In₂O₃ and β-Ga₂O₃, as H or muonium is observed to be, while DD-PBE0 and HISS put its (+1/−1) level 0.3 eV under β-Ga₂O₃'s conduction edge. In dense amorphous InGaZnO₄ each method makes the lowest H⁺ stabler than the lowest H⁻ up to the conduction edge, in all eight cells, and in HSE06 no neutral atom was stable at any of 58 sites, as measured carriers and muons imply. A hydroxyl beside two trapped electrons, which was searched after that check, is stabler than the cell's lowest H⁺ at the edge in one of them in DD-PBE0 and HISS, and in none in r²SCAN or HSE06. With no bar set, H⁻'s filled level there (at the 50 or so sites where it stood out from the valence band) was on average 27% shallower in HSE06 than a measured state that grows with H but may be OH's, and 3 to 6% deeper in HISS and DD-PBE0. Five of hydrogen's harmonic wavenumbers in crystalline ZnO and In₂O₃ were 5.3% from measured ones in r²SCAN (root mean square, with the stretches' anharmonicity taken out), which just misses our bar of 5%. HSE06's gap of amorphous InGaZnO₄ is 21% under measured ones, and DD-PBE0's and HISS's are 8 to 9% over.", "cell": {"atoms": "In28 Ga28 Zn14 O98", "side_Å": 13.03, "film's_density_g/cm³": 5.88}, "site": "cell 6, site 159, an O that was chosen at random, apart from its cell's others", "cell's_gap_eV": {"r²SCAN": 1.48, "HSE06": 2.6, "DD-PBE0": 3.57, "HISS": 3.51, "HSE06, relaxed": 2.67}, "calculated_static_permittivity_in_the_correction": 12.5, "charges": [{"charge": "+1", "starting_structures": "54, of which 13 went to another place or bonding", "hydrogen_is": "a hydroxyl", "hydrogen": [{"nearest_O_Å": 0.978, "next_O_Å": 1.89, "between_those_O_Å": 2.81, "nearest_O's_metals": "Zn at 2.15 Å (5 O), In at 2.15 Å (5 O), In at 2.33 Å (5 O)", "Bader_charge_e": 0.61}], "from_the_chosen_site_Å": 3.01, "film's_change": {"furthest_move": "O by 0.90 Å", "move_over_0.5_Å": "4 O, 1 Ga, 2 Zn and 1 In", "bonds_broken": "1 In–O, 1 Ga–O and 4 Zn–O", "bonds_made": "1 In–O, 1 Ga–O and 2 Zn–O"}, "atoms_within_3.5_Å_xyz": "H 0.00 0.00 0.00; O 0.66 -0.66 0.27; O -0.60 1.70 -0.56; Zn 0.89 -0.07 2.33; Ga -1.01 0.91 -2.16; In 0.91 -2.57 -0.70; Ga 0.91 2.67 -0.04; In 2.85 0.13 0.05; O -0.76 0.75 2.65; O 2.26 1.80 -1.02; O 1.52 2.14 1.67; O -2.55 -0.06 -1.87; O 0.34 0.10 -3.21; Zn -2.25 2.47 0.39", "H's_wavenumbers_cm⁻¹": [3469, 1000, 735], "formation_energy_eV": {"r²SCAN": -0.83, "HSE06": -0.64, "DD-PBE0": -0.25, "HISS": -0.32, "HSE06, relaxed": -0.59}, "of_which_the_images'_correction_in_r²SCAN_eV": 0.09}, {"charge": "0", "searched_without": "any start from the hydroxyl beside trapped electrons, which with one electron may be a form too, and the lowest", "starting_structures": "2, of which 2 gave electrons to the conduction band", "no_form": "r²SCAN found none here, and the hybrids weren't tried."}, {"charge": "−1", "searched_as": "H⁻ on metal", "starting_structures": "45, of which 6 went to another place or bonding and 8 gave electrons to the conduction band", "hydrogen_is": "H on metal", "hydrogen": [{"nearest_O_Å": 2.52, "its_metals": "Zn at 1.59 Å (2 O), In at 2.30 Å (5 O)", "Bader_charge_e": -0.42}], "from_the_chosen_site_Å": 3.3, "film's_change": {"furthest_move": "Zn by 1.38 Å", "move_over_0.5_Å": "1 Zn", "bonds_broken": "2 Zn–O", "bonds_made": "1 In–O"}, "atoms_within_3.5_Å_xyz": "H 0.00 0.00 0.00; Zn 0.50 1.45 0.42; In 1.12 -1.96 -0.45; O -2.32 -0.87 -0.44; In -1.45 -0.04 -2.19; O 2.62 -0.70 0.28; O 0.43 0.81 -2.71; O -0.36 -2.03 -2.02; O -0.29 2.93 -0.61; O 1.88 1.73 1.68; O -0.69 -2.96 0.47; O 1.30 -1.26 2.77; Ga -1.93 -2.63 -1.06", "H's_wavenumbers_cm⁻¹": [1610, 653, 545], "highest_filled_Kohn–Sham_level_with_over_8%_on_H,_where_near_or_over_the_valence_edge_eV": {"HSE06": -2.29, "DD-PBE0": -3.25, "HISS": -3.17, "HSE06, relaxed": -2.33}, "formation_energy_eV": {"r²SCAN": 0.99, "HSE06": 0.87, "DD-PBE0": 0.45, "HISS": 0.5, "HSE06, relaxed": 0.82}, "of_which_the_images'_correction_in_r²SCAN_eV": 0.09, "a_lower_form_one_hop_away": {"hop": "H moves among the metals", "barrier_in_r²SCAN_eV": 0.28, "formation_energy_eV": {"r²SCAN": 0.67, "HSE06": 0.45, "DD-PBE0": -0.01, "HISS": -0.14, "HSE06, relaxed": 0.42}}, "to_add_for_a_free_energy_eV": {"for its H, against 0.05 bar of H₂": {"100 °C": 0.29, "250 °C": 0.4}}}, {"charge": "−1", "searched_as": "a hydroxyl beside two trapped electrons", "starting_structures": "98, of which 32 gave electrons to the conduction band, 21 went to another place or bonding and 11 trapped their charge elsewhere in the film", "hydrogen_is": "a hydroxyl", "hydrogen": [{"nearest_O_Å": 0.992, "next_O_Å": 1.65, "between_those_O_Å": 2.61, "nearest_O's_metals": "In at 2.17 Å (5 O), In at 2.30 Å (6 O), In at 2.52 Å (6 O)", "Bader_charge_e": 0.62}], "trapped_electrons": {"of_the_highest_filled_level": "In with 4 O has 24% (and gains 0.73 e), In with 4 O has 14% (and gains 0.39 e)", "closest_of_those_metals": "In–In at 2.74 Å, against 3.36 in the perfect film"}, "from_the_chosen_site_Å": 3.09, "film's_change": {"furthest_move": "O by 2.68 Å", "move_over_0.5_Å": "3 O and 2 In", "bonds_broken": "4 In–O, 2 Ga–O and 1 Zn–O", "bonds_made": "2 In–O and 1 Zn–O"}, "atoms_within_3.5_Å_xyz": "H 0.00 0.00 0.00; O -0.82 0.51 0.24; O 1.16 -1.16 -0.09; In -0.71 -2.52 -0.33; Ga 2.05 -0.71 -1.63; In -2.31 0.84 -1.30; O 0.44 -0.03 2.86; In 1.91 -1.15 1.87; O -0.74 0.63 -2.74; In -0.69 2.66 1.03; In -1.69 -0.27 2.47; O -1.28 -2.16 1.67; O 1.87 1.07 -2.14; O -1.50 2.82 -1.10; O -2.33 1.64 1.82; In 0.14 2.48 -2.35", "H's_wavenumbers_cm⁻¹": [3135, 1077, 956], "trapped_electrons'_Kohn–Sham_level_eV": {"r²SCAN": -0.56, "HSE06": -1.19, "DD-PBE0": -2.06, "HISS": -1.73}, "formation_energy_eV": {"r²SCAN": 0.19, "HSE06": -0.06, "DD-PBE0": -0.48, "HISS": -0.38}, "of_which_the_images'_correction_in_r²SCAN_eV": 0.08, "relaxed_at_+1,_in_r²SCAN_at_the_lower_cutoff": {"over_the_form_given_at_+1_eV": 0.14, "film's_furthest_atom_from_its_first_place_Å": 1.3}}], "level_(+1/−1)_from_the_conduction_edge_eV": {"r²SCAN": 0.51, "HSE06": 0.29, "DD-PBE0": -0.12, "HISS": -0.03}, "that_level_with_each_form_at_−1_eV": {"searched as H⁻ on metal": {"r²SCAN": 0.91, "HSE06": 0.75, "DD-PBE0": 0.35, "HISS": 0.41, "HSE06, relaxed": 0.7}, "searched as a hydroxyl beside two trapped electrons": {"r²SCAN": 0.51, "HSE06": 0.29, "DD-PBE0": -0.12, "HISS": -0.03}}, "that_level_with_the_lower_forms_one_hop_away_eV": {"r²SCAN": 0.51, "HSE06": 0.29, "DD-PBE0": -0.12, "HISS": -0.03}, "stable_charge_at_the_conduction_edge,_before_any_hop": {"r²SCAN": "+1", "HSE06": "+1", "DD-PBE0": "−1", "HISS": "−1"}, "those_methods_agree_on_it": false, "notes": ["At charge +1, the film doesn't go back once the defect is undone, but in r²SCAN stays 0.28 eV over where it began.", "In the second form at −1, relaxing in HSE06 led to another structure, with a move of 1.3 Å, so that has no value.", "In the second form at −1, the film doesn't go back once the defect is undone, but in r²SCAN stays 0.45 eV over where it began."], "note_on_the_runs": "A run of rough relaxations has up to four, with the time of all and the steps of the longest.", "run_times": ["rough r²SCAN relaxations of a search, in our DFT code, 30 runs (168 to 169 atoms): 37 to 510 s each on 8 vCPUs (AMD EPYC).", "relaxations with a learned potential, and not DFT, 2 runs (169 atoms): 6 to 7 s each on one shared H100.", "rough r²SCAN relaxations of a search, in our DFT code, 30 runs (168 to 169 atoms): 64 to 2,296 s each on 4 vCPUs (AMD EPYC, Intel Xeon).", "r²SCAN relaxation and single point, in our DFT code, 6 runs (168 to 169 atoms): 165 to 568 s each on 8 vCPUs (AMD EPYC, Intel Xeon).", "single points in HSE06, DD-PBE0, HISS, with the search for lower states, in our DFT code, 2 runs (169 atoms): 46 to 51 s each on one H100.", "HSE06 relaxation and single point, in our DFT code, 2 runs (169 atoms): 24 to 30 s each on one H100.", "r²SCAN force constants by finite differences, in our DFT code, 3 runs (169 atoms): 241 to 354 s each on 8 vCPUs (AMD EPYC).", "single points in HSE06, DD-PBE0, HISS, with the search for lower states, in our DFT code, 2 runs (168 to 169 atoms): 38 to 53 s each on one H200.", "HSE06 relaxation and single point, in our DFT code, 2 runs (168 to 169 atoms): 22 to 28 s each on one H200.", "the molecule H₂ in each method, in our DFT code (2 atoms): 50 s on one H200.", "single points in r²SCAN, HSE06, DD-PBE0, HISS, with the search for lower states, in our DFT code (168 atoms): 126 s on one H200.", "single points in HSE06, with the search for lower states, in our DFT code (168 atoms): 36 s on one H200."]}